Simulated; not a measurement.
{"series": "on several surfaces: first SiHCl₃ binds at X–H and loses Cl as HCl; and in this step H₂O replaces the grafted group's Cl with OH, releasing HCl", "what_changes": "the surface", "about": "These values are gathered from the members' own records, and the series may have further members that aren't given here. A pair of members is compared in the methods that have both. The methods disagree on it if two put it in opposite orders, each by more than any stated margin, and it's otherwise too close to tell if one is within that margin. Signs are counted likewise. A percentage is null where the mean size is within the margin. Agreement between methods doesn't show that they're right.", "quantities": [{"quantity": "the barrier from the lowest earlier minimum on the surface to the saddle, in eV", "methods_and_checks": [{"for": ["amorphous InGaZnO₄ with 6.9 OH per nm²"], "about": "Plane-wave PAW DFT on slabs in the DFT code, with no zero-point terms. A learned potential proposed the structures, r²SCAN+rVV10 converged them, and any other method is a single point on those. This sort of step missed our check against measurements. Against 4 measured apparent activation energies, of silanes with silica's OH and of water with Al–CH₃, with zero-point terms added, r²SCAN+rVV10 was off by 0.27 eV on average (31% of their mean size), and too low in 2. On the same structures the error was 0.26 eV (30%) in HSE06-D3(BJ), 0.28 eV (33%) in rev-vdW-DF2, 0.48 eV (56%) in RPBE. Of 5 differences over 0.3 eV between those cases, r²SCAN+rVV10 had the right sign in 3, and was off by 0.45 eV (55%) on average. One reference was measured in supercritical CO₂, and one is our slope through two measured rates. No barrier of a metal precursor, or on a nitride, was checked. As a rough test of energies, one molecule's ligand exchanges in r²SCAN+rVV10 released this share of a whole cycle's measured heat, which includes the film's condensation: 72% for Al₂O₃. RPBE has no dispersion term, so can put a state that dispersion binds, as it does a large adsorbed molecule, far too high. The methods' agreement is therefore also counted without it."}, {"for": ["amorphous SiO₂ with 4.1 OH per nm²", "α-cristobalite SiO₂(101) with 4.9 single silanols per nm²"], "about": "Plane-wave PAW DFT on slabs in the DFT code, with no zero-point terms. A learned potential proposed the structures, r²SCAN+rVV10 converged them, and any other method is a single point on those. This sort of step missed our check against measurements. Against 4 measured apparent activation energies, of silanes with silica's OH and of water with Al–CH₃, with zero-point terms added, r²SCAN+rVV10 was off by 0.27 eV on average (31% of their mean size), and too low in 2. On the same structures the error was 0.26 eV (30%) in HSE06-D3(BJ), 0.28 eV (33%) in rev-vdW-DF2, 0.48 eV (56%) in RPBE. Of 5 differences over 0.3 eV between those cases, r²SCAN+rVV10 had the right sign in 3, and was off by 0.45 eV (55%) on average. One reference was measured in supercritical CO₂, and one is our slope through two measured rates. No barrier of a metal precursor, or on a nitride, was checked. As a rough test of energies, one molecule's ligand exchanges in r²SCAN+rVV10 released this share of a whole cycle's measured heat, which includes the film's condensation: 72% for Al₂O₃. RPBE has no dispersion term, so can put a state that dispersion binds, as it does a large adsorbed molecule, far too high. The methods' agreement is therefore also counted without it. A value “on a cluster” is a hybrid's on the slab, corrected to the named method on a cluster that is cut from it, and so isn't independent of that hybrid's."}], "members": [{"member": "amorphous InGaZnO₄ with 6.9 OH per nm²", "note": "Its own record lists a doubt. It lies at whichever site of one amorphous patch its own search chose, so a difference from another member can be that of their sites.", "r²SCAN+rVV10": 1.07, "HSE06-D3(BJ)": 1.23, "rev-vdW-DF2": 1.17, "RPBE": 1.4, "ωB97M-V": 1.06}, {"member": "amorphous SiO₂ with 4.1 OH per nm²", "note": "It lies at whichever site of one amorphous patch its own search chose, so a difference from another member can be that of their sites.", "r²SCAN+rVV10": 0.54, "CCSD(T) on a cluster": 0.76, "HSE06-D3(BJ)": 0.6, "rev-vdW-DF2": 0.59, "RPBE": 0.79, "ωB97M-V": 0.68}, {"member": "α-cristobalite SiO₂(101) with 4.9 single silanols per nm²", "r²SCAN+rVV10": 0.48, "CCSD(T) on a cluster": 0.5, "HSE06-D3(BJ)": 0.54, "rev-vdW-DF2": 0.52, "RPBE": 0.56, "ωB97M-V": 0.44}], "agreement": {"margin": 0.03, "all methods but RPBE and CCSD(T) on a cluster": {"on_each_member's_sign": {"agree": 3, "disagree": 0}, "on_each_pair's_order": {"agree": 3, "disagree": 0}}, "all methods": {"on_each_member's_sign": {"agree": 3, "disagree": 0}, "on_each_pair's_order": {"agree": 3, "disagree": 0}}, "HSE06-D3(BJ) against r²SCAN+rVV10": {"on_each_member's_sign": {"agree": 3, "disagree": 0}, "on_each_pair's_order": {"agree": 3, "disagree": 0}, "mean_difference": 0.0933, "mean_absolute_difference_as_percent_of_the_mean_size": 13.4, "mean_absolute_difference_in_changes_between_members_as_percent_of_their_mean_size": 16.9}, "rev-vdW-DF2 against r²SCAN+rVV10": {"on_each_member's_sign": {"agree": 3, "disagree": 0}, "on_each_pair's_order": {"agree": 3, "disagree": 0}, "mean_difference": 0.0633, "mean_absolute_difference_as_percent_of_the_mean_size": 9.1, "mean_absolute_difference_in_changes_between_members_as_percent_of_their_mean_size": 10.2}, "ωB97M-V against r²SCAN+rVV10": {"on_each_member's_sign": {"agree": 3, "disagree": 0}, "on_each_pair's_order": {"agree": 3, "disagree": 0}, "mean_difference": 0.03, "mean_absolute_difference_as_percent_of_the_mean_size": 9.1, "mean_absolute_difference_in_changes_between_members_as_percent_of_their_mean_size": 30.5}, "RPBE against r²SCAN+rVV10": {"on_each_member's_sign": {"agree": 3, "disagree": 0}, "on_each_pair's_order": {"agree": 3, "disagree": 0}, "mean_difference": 0.22, "mean_absolute_difference_as_percent_of_the_mean_size": 31.6, "mean_absolute_difference_in_changes_between_members_as_percent_of_their_mean_size": 42.4}, "CCSD(T) on a cluster against r²SCAN+rVV10": {"on_each_member's_sign": {"agree": 2, "disagree": 0}, "on_each_pair's_order": {"agree": 1, "disagree": 0}, "mean_difference": 0.12, "mean_absolute_difference_as_percent_of_the_mean_size": 23.5, "mean_absolute_difference_in_changes_between_members_as_percent_of_their_mean_size": 333.3}}}, {"quantity": "the largest rise on the whole way from the reactants to the products, any desorption included, in eV", "methods_and_checks": [{"for": ["amorphous InGaZnO₄ with 6.9 OH per nm²"], "about": "Plane-wave PAW DFT on slabs in the DFT code, with no zero-point terms. A learned potential proposed the structures, r²SCAN+rVV10 converged them, and any other method is a single point on those. This sort of step missed our check against measurements. Against 4 measured apparent activation energies, of silanes with silica's OH and of water with Al–CH₃, with zero-point terms added, r²SCAN+rVV10 was off by 0.27 eV on average (31% of their mean size), and too low in 2. On the same structures the error was 0.26 eV (30%) in HSE06-D3(BJ), 0.28 eV (33%) in rev-vdW-DF2, 0.48 eV (56%) in RPBE. Of 5 differences over 0.3 eV between those cases, r²SCAN+rVV10 had the right sign in 3, and was off by 0.45 eV (55%) on average. One reference was measured in supercritical CO₂, and one is our slope through two measured rates. No barrier of a metal precursor, or on a nitride, was checked. As a rough test of energies, one molecule's ligand exchanges in r²SCAN+rVV10 released this share of a whole cycle's measured heat, which includes the film's condensation: 72% for Al₂O₃. RPBE has no dispersion term, so can put a state that dispersion binds, as it does a large adsorbed molecule, far too high. The methods' agreement is therefore also counted without it."}, {"for": ["amorphous SiO₂ with 4.1 OH per nm²", "α-cristobalite SiO₂(101) with 4.9 single silanols per nm²"], "about": "Plane-wave PAW DFT on slabs in the DFT code, with no zero-point terms. A learned potential proposed the structures, r²SCAN+rVV10 converged them, and any other method is a single point on those. This sort of step missed our check against measurements. Against 4 measured apparent activation energies, of silanes with silica's OH and of water with Al–CH₃, with zero-point terms added, r²SCAN+rVV10 was off by 0.27 eV on average (31% of their mean size), and too low in 2. On the same structures the error was 0.26 eV (30%) in HSE06-D3(BJ), 0.28 eV (33%) in rev-vdW-DF2, 0.48 eV (56%) in RPBE. Of 5 differences over 0.3 eV between those cases, r²SCAN+rVV10 had the right sign in 3, and was off by 0.45 eV (55%) on average. One reference was measured in supercritical CO₂, and one is our slope through two measured rates. No barrier of a metal precursor, or on a nitride, was checked. As a rough test of energies, one molecule's ligand exchanges in r²SCAN+rVV10 released this share of a whole cycle's measured heat, which includes the film's condensation: 72% for Al₂O₃. RPBE has no dispersion term, so can put a state that dispersion binds, as it does a large adsorbed molecule, far too high. The methods' agreement is therefore also counted without it. A value “on a cluster” is a hybrid's on the slab, corrected to the named method on a cluster that is cut from it, and so isn't independent of that hybrid's."}], "members": [{"member": "amorphous InGaZnO₄ with 6.9 OH per nm²", "note": "Its own record lists a doubt. It lies at whichever site of one amorphous patch its own search chose, so a difference from another member can be that of their sites.", "r²SCAN+rVV10": 1.07, "HSE06-D3(BJ)": 1.23, "rev-vdW-DF2": 1.17, "RPBE": 1.4, "ωB97M-V": 1.06}, {"member": "amorphous SiO₂ with 4.1 OH per nm²", "note": "It lies at whichever site of one amorphous patch its own search chose, so a difference from another member can be that of their sites.", "r²SCAN+rVV10": 0.54, "CCSD(T) on a cluster": 0.76, "HSE06-D3(BJ)": 0.6, "rev-vdW-DF2": 0.59, "RPBE": 0.79, "ωB97M-V": 0.68}, {"member": "α-cristobalite SiO₂(101) with 4.9 single silanols per nm²", "r²SCAN+rVV10": 0.48, "CCSD(T) on a cluster": 0.5, "HSE06-D3(BJ)": 0.54, "rev-vdW-DF2": 0.52, "RPBE": 0.56, "ωB97M-V": 0.44}], "agreement": {"margin": 0.03, "all methods but RPBE and CCSD(T) on a cluster": {"on_each_member's_sign": {"agree": 3, "disagree": 0}, "on_each_pair's_order": {"agree": 3, "disagree": 0}}, "all methods": {"on_each_member's_sign": {"agree": 3, "disagree": 0}, "on_each_pair's_order": {"agree": 3, "disagree": 0}}, "HSE06-D3(BJ) against r²SCAN+rVV10": {"on_each_member's_sign": {"agree": 3, "disagree": 0}, "on_each_pair's_order": {"agree": 3, "disagree": 0}, "mean_difference": 0.0933, "mean_absolute_difference_as_percent_of_the_mean_size": 13.4, "mean_absolute_difference_in_changes_between_members_as_percent_of_their_mean_size": 16.9}, "rev-vdW-DF2 against r²SCAN+rVV10": {"on_each_member's_sign": {"agree": 3, "disagree": 0}, "on_each_pair's_order": {"agree": 3, "disagree": 0}, "mean_difference": 0.0633, "mean_absolute_difference_as_percent_of_the_mean_size": 9.1, "mean_absolute_difference_in_changes_between_members_as_percent_of_their_mean_size": 10.2}, "ωB97M-V against r²SCAN+rVV10": {"on_each_member's_sign": {"agree": 3, "disagree": 0}, "on_each_pair's_order": {"agree": 3, "disagree": 0}, "mean_difference": 0.03, "mean_absolute_difference_as_percent_of_the_mean_size": 9.1, "mean_absolute_difference_in_changes_between_members_as_percent_of_their_mean_size": 30.5}, "RPBE against r²SCAN+rVV10": {"on_each_member's_sign": {"agree": 3, "disagree": 0}, "on_each_pair's_order": {"agree": 3, "disagree": 0}, "mean_difference": 0.22, "mean_absolute_difference_as_percent_of_the_mean_size": 31.6, "mean_absolute_difference_in_changes_between_members_as_percent_of_their_mean_size": 42.4}, "CCSD(T) on a cluster against r²SCAN+rVV10": {"on_each_member's_sign": {"agree": 2, "disagree": 0}, "on_each_pair's_order": {"agree": 1, "disagree": 0}, "mean_difference": 0.12, "mean_absolute_difference_as_percent_of_the_mean_size": 23.5, "mean_absolute_difference_in_changes_between_members_as_percent_of_their_mean_size": 333.3}}}, {"quantity": "the saddle's energy from the gas, in eV", "methods_and_checks": [{"for": ["amorphous InGaZnO₄ with 6.9 OH per nm²"], "about": "Plane-wave PAW DFT on slabs in the DFT code, with no zero-point terms. A learned potential proposed the structures, r²SCAN+rVV10 converged them, and any other method is a single point on those. This sort of step missed our check against measurements. Against 4 measured apparent activation energies, of silanes with silica's OH and of water with Al–CH₃, with zero-point terms added, r²SCAN+rVV10 was off by 0.27 eV on average (31% of their mean size), and too low in 2. On the same structures the error was 0.26 eV (30%) in HSE06-D3(BJ), 0.28 eV (33%) in rev-vdW-DF2, 0.48 eV (56%) in RPBE. Of 5 differences over 0.3 eV between those cases, r²SCAN+rVV10 had the right sign in 3, and was off by 0.45 eV (55%) on average. One reference was measured in supercritical CO₂, and one is our slope through two measured rates. No barrier of a metal precursor, or on a nitride, was checked. As a rough test of energies, one molecule's ligand exchanges in r²SCAN+rVV10 released this share of a whole cycle's measured heat, which includes the film's condensation: 72% for Al₂O₃. RPBE has no dispersion term, so can put a state that dispersion binds, as it does a large adsorbed molecule, far too high. The methods' agreement is therefore also counted without it."}, {"for": ["amorphous SiO₂ with 4.1 OH per nm²", "α-cristobalite SiO₂(101) with 4.9 single silanols per nm²"], "about": "Plane-wave PAW DFT on slabs in the DFT code, with no zero-point terms. A learned potential proposed the structures, r²SCAN+rVV10 converged them, and any other method is a single point on those. This sort of step missed our check against measurements. Against 4 measured apparent activation energies, of silanes with silica's OH and of water with Al–CH₃, with zero-point terms added, r²SCAN+rVV10 was off by 0.27 eV on average (31% of their mean size), and too low in 2. On the same structures the error was 0.26 eV (30%) in HSE06-D3(BJ), 0.28 eV (33%) in rev-vdW-DF2, 0.48 eV (56%) in RPBE. Of 5 differences over 0.3 eV between those cases, r²SCAN+rVV10 had the right sign in 3, and was off by 0.45 eV (55%) on average. One reference was measured in supercritical CO₂, and one is our slope through two measured rates. No barrier of a metal precursor, or on a nitride, was checked. As a rough test of energies, one molecule's ligand exchanges in r²SCAN+rVV10 released this share of a whole cycle's measured heat, which includes the film's condensation: 72% for Al₂O₃. RPBE has no dispersion term, so can put a state that dispersion binds, as it does a large adsorbed molecule, far too high. The methods' agreement is therefore also counted without it. A value “on a cluster” is a hybrid's on the slab, corrected to the named method on a cluster that is cut from it, and so isn't independent of that hybrid's."}], "members": [{"member": "amorphous InGaZnO₄ with 6.9 OH per nm²", "note": "Its own record lists a doubt. It lies at whichever site of one amorphous patch its own search chose, so a difference from another member can be that of their sites.", "r²SCAN+rVV10": 0.27, "HSE06-D3(BJ)": 0.45, "rev-vdW-DF2": 0.43, "RPBE": 1.11, "ωB97M-V": 0.35}, {"member": "amorphous SiO₂ with 4.1 OH per nm²", "note": "It lies at whichever site of one amorphous patch its own search chose, so a difference from another member can be that of their sites.", "r²SCAN+rVV10": -0.02, "CCSD(T) on a cluster": 0.24, "HSE06-D3(BJ)": 0.06, "rev-vdW-DF2": 0.07, "RPBE": 0.64, "ωB97M-V": 0.16}, {"member": "α-cristobalite SiO₂(101) with 4.9 single silanols per nm²", "r²SCAN+rVV10": -0.19, "CCSD(T) on a cluster": -0.09, "HSE06-D3(BJ)": -0.12, "rev-vdW-DF2": -0.12, "RPBE": 0.2, "ωB97M-V": -0.15}], "agreement": {"margin": 0.03, "all methods but RPBE and CCSD(T) on a cluster": {"on_each_member's_sign": {"agree": 2, "disagree": 0, "too_close_to_tell": 1}, "on_each_pair's_order": {"agree": 3, "disagree": 0}}, "all methods": {"on_each_member's_sign": {"agree": 1, "disagree": 1, "too_close_to_tell": 1}, "on_each_pair's_order": {"agree": 3, "disagree": 0}}, "HSE06-D3(BJ) against r²SCAN+rVV10": {"on_each_member's_sign": {"agree": 2, "disagree": 0, "too_close_to_tell": 1}, "on_each_pair's_order": {"agree": 3, "disagree": 0}, "mean_difference": 0.11, "mean_absolute_difference_as_percent_of_the_mean_size": 68.8, "mean_absolute_difference_in_changes_between_members_as_percent_of_their_mean_size": 23.9}, "rev-vdW-DF2 against r²SCAN+rVV10": {"on_each_member's_sign": {"agree": 2, "disagree": 0, "too_close_to_tell": 1}, "on_each_pair's_order": {"agree": 3, "disagree": 0}, "mean_difference": 0.107, "mean_absolute_difference_as_percent_of_the_mean_size": 66.7, "mean_absolute_difference_in_changes_between_members_as_percent_of_their_mean_size": 19.6}, "ωB97M-V against r²SCAN+rVV10": {"on_each_member's_sign": {"agree": 2, "disagree": 0, "too_close_to_tell": 1}, "on_each_pair's_order": {"agree": 3, "disagree": 0}, "mean_difference": 0.1, "mean_absolute_difference_as_percent_of_the_mean_size": 62.5, "mean_absolute_difference_in_changes_between_members_as_percent_of_their_mean_size": 30.4}, "RPBE against r²SCAN+rVV10": {"on_each_member's_sign": {"agree": 1, "disagree": 1, "too_close_to_tell": 1}, "on_each_pair's_order": {"agree": 3, "disagree": 0}, "mean_difference": 0.63, "mean_absolute_difference_as_percent_of_the_mean_size": 393.8, "mean_absolute_difference_in_changes_between_members_as_percent_of_their_mean_size": 97.8}, "CCSD(T) on a cluster against r²SCAN+rVV10": {"on_each_member's_sign": {"agree": 1, "disagree": 0, "too_close_to_tell": 1}, "on_each_pair's_order": {"agree": 1, "disagree": 0}, "mean_difference": 0.18, "mean_absolute_difference_as_percent_of_the_mean_size": 171.4, "mean_absolute_difference_in_changes_between_members_as_percent_of_their_mean_size": 94.1}}}, {"quantity": "the adsorption energy, in eV", "methods_and_checks": [{"for": ["amorphous InGaZnO₄ with 6.9 OH per nm²"], "about": "Plane-wave PAW DFT on slabs in the DFT code, with no zero-point terms. A learned potential proposed the structures, r²SCAN+rVV10 converged them, and any other method is a single point on those. This sort of step missed our check against measurements. Against 4 measured apparent activation energies, of silanes with silica's OH and of water with Al–CH₃, with zero-point terms added, r²SCAN+rVV10 was off by 0.27 eV on average (31% of their mean size), and too low in 2. On the same structures the error was 0.26 eV (30%) in HSE06-D3(BJ), 0.28 eV (33%) in rev-vdW-DF2, 0.48 eV (56%) in RPBE. Of 5 differences over 0.3 eV between those cases, r²SCAN+rVV10 had the right sign in 3, and was off by 0.45 eV (55%) on average. One reference was measured in supercritical CO₂, and one is our slope through two measured rates. No barrier of a metal precursor, or on a nitride, was checked. As a rough test of energies, one molecule's ligand exchanges in r²SCAN+rVV10 released this share of a whole cycle's measured heat, which includes the film's condensation: 72% for Al₂O₃. RPBE has no dispersion term, so can put a state that dispersion binds, as it does a large adsorbed molecule, far too high. The methods' agreement is therefore also counted without it."}, {"for": ["amorphous SiO₂ with 4.1 OH per nm²", "α-cristobalite SiO₂(101) with 4.9 single silanols per nm²"], "about": "Plane-wave PAW DFT on slabs in the DFT code, with no zero-point terms. A learned potential proposed the structures, r²SCAN+rVV10 converged them, and any other method is a single point on those. This sort of step missed our check against measurements. Against 4 measured apparent activation energies, of silanes with silica's OH and of water with Al–CH₃, with zero-point terms added, r²SCAN+rVV10 was off by 0.27 eV on average (31% of their mean size), and too low in 2. On the same structures the error was 0.26 eV (30%) in HSE06-D3(BJ), 0.28 eV (33%) in rev-vdW-DF2, 0.48 eV (56%) in RPBE. Of 5 differences over 0.3 eV between those cases, r²SCAN+rVV10 had the right sign in 3, and was off by 0.45 eV (55%) on average. One reference was measured in supercritical CO₂, and one is our slope through two measured rates. No barrier of a metal precursor, or on a nitride, was checked. As a rough test of energies, one molecule's ligand exchanges in r²SCAN+rVV10 released this share of a whole cycle's measured heat, which includes the film's condensation: 72% for Al₂O₃. RPBE has no dispersion term, so can put a state that dispersion binds, as it does a large adsorbed molecule, far too high. The methods' agreement is therefore also counted without it. A value “on a cluster” is a hybrid's on the slab, corrected to the named method on a cluster that is cut from it, and so isn't independent of that hybrid's."}], "members": [{"member": "amorphous InGaZnO₄ with 6.9 OH per nm²", "note": "Its own record lists a doubt. It lies at whichever site of one amorphous patch its own search chose, so a difference from another member can be that of their sites.", "r²SCAN+rVV10": -0.8, "HSE06-D3(BJ)": -0.78, "rev-vdW-DF2": -0.74, "RPBE": -0.29, "ωB97M-V": -0.72}, {"member": "amorphous SiO₂ with 4.1 OH per nm²", "note": "It lies at whichever site of one amorphous patch its own search chose, so a difference from another member can be that of their sites.", "r²SCAN+rVV10": -0.57, "CCSD(T) on a cluster": -0.52, "HSE06-D3(BJ)": -0.54, "rev-vdW-DF2": -0.52, "RPBE": -0.16, "ωB97M-V": -0.52}, {"member": "α-cristobalite SiO₂(101) with 4.9 single silanols per nm²", "r²SCAN+rVV10": -0.67, "CCSD(T) on a cluster": -0.59, "HSE06-D3(BJ)": -0.67, "rev-vdW-DF2": -0.63, "RPBE": -0.36, "ωB97M-V": -0.59}], "agreement": {"margin": 0.03, "all methods but RPBE and CCSD(T) on a cluster": {"on_each_member's_sign": {"agree": 3, "disagree": 0}, "on_each_pair's_order": {"agree": 3, "disagree": 0}}, "all methods": {"on_each_member's_sign": {"agree": 3, "disagree": 0}, "on_each_pair's_order": {"agree": 2, "disagree": 1}}, "HSE06-D3(BJ) against r²SCAN+rVV10": {"on_each_member's_sign": {"agree": 3, "disagree": 0}, "on_each_pair's_order": {"agree": 3, "disagree": 0}, "mean_difference": 0.0167, "mean_absolute_difference_as_percent_of_the_mean_size": 2.5, "mean_absolute_difference_in_changes_between_members_as_percent_of_their_mean_size": 13.0}, "rev-vdW-DF2 against r²SCAN+rVV10": {"on_each_member's_sign": {"agree": 3, "disagree": 0}, "on_each_pair's_order": {"agree": 3, "disagree": 0}, "mean_difference": 0.05, "mean_absolute_difference_as_percent_of_the_mean_size": 7.4, "mean_absolute_difference_in_changes_between_members_as_percent_of_their_mean_size": 8.7}, "ωB97M-V against r²SCAN+rVV10": {"on_each_member's_sign": {"agree": 3, "disagree": 0}, "on_each_pair's_order": {"agree": 3, "disagree": 0}, "mean_difference": 0.07, "mean_absolute_difference_as_percent_of_the_mean_size": 10.3, "mean_absolute_difference_in_changes_between_members_as_percent_of_their_mean_size": 13.0}, "RPBE against r²SCAN+rVV10": {"on_each_member's_sign": {"agree": 3, "disagree": 0}, "on_each_pair's_order": {"agree": 2, "disagree": 1}, "mean_difference": 0.41, "mean_absolute_difference_as_percent_of_the_mean_size": 60.3, "mean_absolute_difference_in_changes_between_members_as_percent_of_their_mean_size": 87.0}, "CCSD(T) on a cluster against r²SCAN+rVV10": {"on_each_member's_sign": {"agree": 2, "disagree": 0}, "on_each_pair's_order": {"agree": 1, "disagree": 0}, "mean_difference": 0.065, "mean_absolute_difference_as_percent_of_the_mean_size": 10.5, "mean_absolute_difference_in_changes_between_members_as_percent_of_their_mean_size": 30.0}}}, {"quantity": "the reaction energy, in eV", "methods_and_checks": [{"for": ["amorphous InGaZnO₄ with 6.9 OH per nm²"], "about": "Plane-wave PAW DFT on slabs in the DFT code, with no zero-point terms. A learned potential proposed the structures, r²SCAN+rVV10 converged them, and any other method is a single point on those. This sort of step missed our check against measurements. Against 4 measured apparent activation energies, of silanes with silica's OH and of water with Al–CH₃, with zero-point terms added, r²SCAN+rVV10 was off by 0.27 eV on average (31% of their mean size), and too low in 2. On the same structures the error was 0.26 eV (30%) in HSE06-D3(BJ), 0.28 eV (33%) in rev-vdW-DF2, 0.48 eV (56%) in RPBE. Of 5 differences over 0.3 eV between those cases, r²SCAN+rVV10 had the right sign in 3, and was off by 0.45 eV (55%) on average. One reference was measured in supercritical CO₂, and one is our slope through two measured rates. No barrier of a metal precursor, or on a nitride, was checked. As a rough test of energies, one molecule's ligand exchanges in r²SCAN+rVV10 released this share of a whole cycle's measured heat, which includes the film's condensation: 72% for Al₂O₃. RPBE has no dispersion term, so can put a state that dispersion binds, as it does a large adsorbed molecule, far too high. The methods' agreement is therefore also counted without it."}, {"for": ["amorphous SiO₂ with 4.1 OH per nm²", "α-cristobalite SiO₂(101) with 4.9 single silanols per nm²"], "about": "Plane-wave PAW DFT on slabs in the DFT code, with no zero-point terms. A learned potential proposed the structures, r²SCAN+rVV10 converged them, and any other method is a single point on those. This sort of step missed our check against measurements. Against 4 measured apparent activation energies, of silanes with silica's OH and of water with Al–CH₃, with zero-point terms added, r²SCAN+rVV10 was off by 0.27 eV on average (31% of their mean size), and too low in 2. On the same structures the error was 0.26 eV (30%) in HSE06-D3(BJ), 0.28 eV (33%) in rev-vdW-DF2, 0.48 eV (56%) in RPBE. Of 5 differences over 0.3 eV between those cases, r²SCAN+rVV10 had the right sign in 3, and was off by 0.45 eV (55%) on average. One reference was measured in supercritical CO₂, and one is our slope through two measured rates. No barrier of a metal precursor, or on a nitride, was checked. As a rough test of energies, one molecule's ligand exchanges in r²SCAN+rVV10 released this share of a whole cycle's measured heat, which includes the film's condensation: 72% for Al₂O₃. RPBE has no dispersion term, so can put a state that dispersion binds, as it does a large adsorbed molecule, far too high. The methods' agreement is therefore also counted without it. A value “on a cluster” is a hybrid's on the slab, corrected to the named method on a cluster that is cut from it, and so isn't independent of that hybrid's."}], "members": [{"member": "amorphous InGaZnO₄ with 6.9 OH per nm²", "note": "Its own record lists a doubt. It lies at whichever site of one amorphous patch its own search chose, so a difference from another member can be that of their sites.", "r²SCAN+rVV10": -0.38, "HSE06-D3(BJ)": -0.3, "rev-vdW-DF2": -0.36, "RPBE": -0.3, "ωB97M-V": -0.34}, {"member": "amorphous SiO₂ with 4.1 OH per nm²", "note": "In RPBE another of its products lies lower. It lies at whichever site of one amorphous patch its own search chose, so a difference from another member can be that of their sites.", "r²SCAN+rVV10": -0.31, "HSE06-D3(BJ)": -0.2, "rev-vdW-DF2": -0.26, "RPBE": -0.13, "ωB97M-V": -0.27}, {"member": "α-cristobalite SiO₂(101) with 4.9 single silanols per nm²", "r²SCAN+rVV10": -0.41, "CCSD(T) on a cluster": -0.41, "HSE06-D3(BJ)": -0.33, "rev-vdW-DF2": -0.36, "RPBE": -0.21, "ωB97M-V": -0.39}], "agreement": {"margin": 0.03, "all methods but RPBE and CCSD(T) on a cluster": {"on_each_member's_sign": {"agree": 3, "disagree": 0}, "on_each_pair's_order": {"agree": 2, "disagree": 0, "too_close_to_tell": 1}}, "all methods": {"on_each_member's_sign": {"agree": 3, "disagree": 0}, "on_each_pair's_order": {"agree": 2, "disagree": 1}}, "HSE06-D3(BJ) against r²SCAN+rVV10": {"on_each_member's_sign": {"agree": 3, "disagree": 0}, "on_each_pair's_order": {"agree": 2, "disagree": 0, "too_close_to_tell": 1}, "mean_difference": 0.09, "mean_absolute_difference_as_percent_of_the_mean_size": 24.5, "mean_absolute_difference_in_changes_between_members_as_percent_of_their_mean_size": 30.0}, "rev-vdW-DF2 against r²SCAN+rVV10": {"on_each_member's_sign": {"agree": 3, "disagree": 0}, "on_each_pair's_order": {"agree": 2, "disagree": 0, "too_close_to_tell": 1}, "mean_difference": 0.04, "mean_absolute_difference_as_percent_of_the_mean_size": 10.9, "mean_absolute_difference_in_changes_between_members_as_percent_of_their_mean_size": 30.0}, "ωB97M-V against r²SCAN+rVV10": {"on_each_member's_sign": {"agree": 3, "disagree": 0}, "on_each_pair's_order": {"agree": 2, "disagree": 0, "too_close_to_tell": 1}, "mean_difference": 0.0333, "mean_absolute_difference_as_percent_of_the_mean_size": 9.1, "mean_absolute_difference_in_changes_between_members_as_percent_of_their_mean_size": 20.0}, "RPBE against r²SCAN+rVV10": {"on_each_member's_sign": {"agree": 3, "disagree": 0}, "on_each_pair's_order": {"agree": 2, "disagree": 0, "too_close_to_tell": 1}, "mean_difference": 0.153, "mean_absolute_difference_as_percent_of_the_mean_size": 41.8, "mean_absolute_difference_in_changes_between_members_as_percent_of_their_mean_size": 120.0}}}]}